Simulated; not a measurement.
{"formula": "Ag2InGa6", "space_group": "C2/m", "property": "Bader charges", "method": {"name": "r²SCAN, with Bader's analysis of the density", "program": "our DFT code", "known_error": "In our tests on over 100 crystals, our DFT code's and VASP's mean charges of an element differed by 0.01 e in the median, and by about 0.3 e at most, in perchlorates, where our DFT code's match a calculation with all the electrons."}, "notes": ["A Bader charge is not an oxidation state: in a salt it's usually smaller, and in an alloy it also counts how the atoms share the space.", "Our own script averages the atoms' charges, and gives any maximum of the density on a bond between two like atoms of a non-metal or metalloid to those atoms.", "Electrons between the atoms, as in an electride, count as an atom's unless the density has a maximum there."], "values": {"mean_charges_e": {"Ag": -0.33, "In": 0.31, "Ga": 0.06}, "mean_basin_volumes_Å3": {"Ag": 20.2, "In": 22.2, "Ga": 18.5}}, "structure": {"cell": {"a": 11.299, "b": 5.412, "c": 6.136, "beta": 112.39}, "sites": [["Ag", "4i", 0.4013, 0, 0.1007], ["In", "2a", 0, 0, 0], ["Ga", "4h", 0, 0.237, 0.5], ["Ga", "8j", 0.2392, 0.2499, 0.2835]], "relaxed_in": "r²SCAN", "starting_structure": "a calculated one from the Alexandria database"}, "ground_state": {"method": "r²SCAN", "program": "our DFT code", "energy_above_hull_meV_per_atom": 99, "magnetic_order": "none"}, "run_times": {"this_property": ["Our DFT code, r²SCAN single point with Bader charges (9 atoms, 540 k-points): 16 s on 16 vCPUs (AMD EPYC)."]}}